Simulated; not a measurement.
{"formula": "Al2Sn(BO3)2F2", "space_group": "I4_1/amd", "property": "point defect", "of": {"defect": "In on Sn's site"}, "method": {"name": "r²SCAN supercell at one k-point, searched from several starting structures in PBEsol, corrected for its size, and set against HSE06's band edges", "program": "VASP 6.6.1, with our DFT code for the band edges and the permittivity, and pydefect 0.10.1 for the correction"}, "notes": ["Charges from +1 to −1 were calculated, in a supercell of 52 atoms whose images lie 9.8 Å apart. There, at one mean-value k-point, away from Γ, VASP relaxed eight defect structures with PBEsol, and then, with r²SCAN, the best at each charge that the defect held. A relaxation stops, often at its first step in the second functional, once it is predicted to gain under 4 meV more in the first or 8 meV in the second, and that gain is counted. One that runs out of steps may have up to 50 meV left. The size correction (after Kumagai and Oba) uses a static permittivity of 4.4 to 6.1 by axis.", "The remaining notes are on the crystal's structure and ground state.", "The gap in r²SCAN is typically 20 to 30% too narrow, by our tests."], "caution": "Some of these results are doubtful; see the notes after them.", "structure": {"origin_choice": 2, "cell": {"a": 11.868, "c": 10.301}, "sites": [["Al", "16f", 0.1229, 0, 0], ["Sn", "8e", 0, 0.25, 0.1565], ["B", "16h", 0, 0.0851, 0.7761], ["O", "16h", 0, 0.0138, 0.8801], ["O", "32i", 0.0957, 0.1276, 0.72], ["F", "16g", 0.2294, 0.4794, 0.875]], "relaxed_in": "r²SCAN", "starting_structure": "a measured one from the Crystallography Open Database"}, "values": {"host_band_gap_eV": 5.33, "stable_charges": [1, 0, -1], "transition_levels": [{"charges": "+1/0", "above_valence_band_eV": 0.67, "below_conduction_band_eV": 4.67}, {"charges": "0/-1", "above_valence_band_eV": 2.42, "below_conduction_band_eV": 2.91}], "formation_energy_with_fermi_level_at_valence_band_top_eV": {"+1": 0.8, "0": 1.47, "-1": 3.88}, "formation_energy_with_fermi_level_in_mid_gap_eV": 1.22, "growth_for_these_energies": {"favours_the_defect": "most", "chemical_potentials_from_elements_at_0_K_eV": {"In": -0.61, "Sn": 0.0}, "in_equilibrium_with": ["elemental Sn", "solid AlF₃ from the Materials Project", "solid Al₆(BO₃)₅F₃ from the Materials Project", "solid InBO₃ from the Materials Project"]}, "unpaired_electrons": {"+1": 0, "0": 1, "-1": 0}, "capture_of_a_carrier": {"charge_before": 0, "captures": "electron", "zero_phonon_line_eV": 2.91, "relaxation_energy_eV": 1.29, "mean_phonon_energy_meV": 57, "huang_rhys_factor": 22.8, "classical_barrier_to_nonradiative_capture_eV": 0.51, "emission_peak_if_radiative_eV": 1.62, "emission_width_at_300_K_eV": 0.71}}, "ground_state": {"method": "r²SCAN", "program": "our DFT code", "energy_above_hull_meV_per_atom": 0, "magnetic_order": "none"}, "notes_on_the_results": {"notes": ["Aligned by the mean electrostatic potential, HSE06's valence-band top lies 0.44 eV below r²SCAN's, and its conduction-band bottom 0.20 eV above r²SCAN's, whose gap is 4.68 eV with the supercell's settings. These values leave out spin–orbit coupling, which narrows the ground state's gap by 0.02 eV. Unless it is said below, a deep level stays put while those edges move, so its depth changes by that edge's shift.", "At a charge of −1, it has 4 O at 2.48 Å and 2 B at 2.89 Å, where Sn had 4 O at 2.26 Å and 2 B at 2.71 Å, and lies 0.3 Å off the site. At a charge of 0, with one unpaired electron and 64% of the atoms' spin on one In, it has 4 O at 2.24 Å and 2 B at 2.68 Å, where Sn had 4 O at 2.26 Å and 2 B at 2.71 Å. At a charge of +1, it has 4 O at 2.11 Å and 2 B at 2.55 Å, where Sn had 4 O at 2.26 Å and 2 B at 2.71 Å, and lies 0.4 Å off the site.", "At a charge of 0 the defect can capture an electron from the conduction-band bottom, which frees 2.91 eV. The atoms then move, by 3.5 amu^½ Å in mass-weighted distance, and give 1.29 eV to phonons, so the emission peaks at 1.62 eV. Of that relaxation, 0.53 eV is the correction for the cell's size, mostly for the ions' polarisation beyond it. The motion and its forces are only those within the cell. By the forces that set off that motion, the phonons' mean energy is 57 meV, and so the Huang–Rhys factor is 23. That makes the band 0.64 eV wide at half its height in the cold, and 0.71 eV at 300 K. The two states' parabolas cross 0.51 eV up, which is the classical barrier to capture without light. Any error in HSE06's gap passes into these energies. Stiff modes rule the phonons' mean energy, so the Huang–Rhys factor is a lower bound. The electron is taken from its band's edge, though by this method it first traps itself in this crystal, by 0.88 eV, which would lower the zero-phonon line by as much. In our tests in GaN, this method's emission peaks were 0.15 to 0.9 eV too low.", "F₂ and O₂ are taken as no richer than at 1000 K and 1 bar, and all else is at 0 K. With the Fermi level less than 1.45 eV below the conduction-band bottom its energy is below zero, so it would form until it had pushed the Fermi level back.", "By this method, the last hole at a charge of +1 is bound hardly more deeply, if at all, than one that traps itself in the perfect crystal, which gains 0.97 eV with its self-interaction avoided. So it may belong or pass to the host, and that charge may not be stable. Only the nearest neighbours are listed, so longer bonds may be left out. HSE06 often makes so wide a gap too narrow, by a few tenths of an eV or, in the widest, by over 2 eV, so levels may lie further from one edge or both than is given, and one just inside the true gap may be missed. The edges' error also passes into the formation energies of charged states, and of those with a shallow or localised carrier."], "on_the_method": {"known_error": "Twenty donors' levels were 0.15 eV from measured ones on average, but the seven deeper than 0.1 eV were 0.4 off and the worst 1.4; formation energies were 0.5 eV off for Schottky and Frenkel pairs, nearly all in halides, and a like calculation of neutral oxygen vacancies was 0.8 eV off."}}, "run_times": {"this_property": ["Our DFT code, r²SCAN single point (52 atoms, 3×3×3 k-mesh): 24 s on 4 vCPUs (AMD EPYC).", "Our DFT code, HSE06 single point (52 atoms, 2×2×2 k-mesh): 1.7 min on 16 vCPUs (AMD EPYC).", "Our DFT code, r²SCAN single point with band energies (52 atoms, 3×3×3 k-mesh, bands at 4 k-points): 11 s on 16 vCPUs (AMD EPYC).", "Our DFT code, r²SCAN DFPT Γ-point phonons, permittivity and Born charges with their ground state (52 atoms, 3×3×3 k-mesh, further k-points of its own for the field's response): 2.6 min on 16 vCPUs (AMD EPYC).", "pydefect, finite-size charge corrections, 9 runs: 2 to 3 s each on 4 vCPUs (AMD EPYC), summing to 20 s.", "Its runs, timed or not, include those on the perfect crystal, and any on an element, but not those behind its hull of competing phases."]}}